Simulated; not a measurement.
{"formula": "PdSe2", "space_group": "Pbca", "property": "the optical frequencies, with the atoms that move in each", "method": {"name": "lattice dynamics at Γ, starting from the crystal as relaxed in PBE0", "program": "our DFT code", "run_in": "PBE0", "as_run": ["Our DFT code calculated the vibrations at Γ by perturbation theory in PBE0, for the relaxed crystal. The force constants come from a coarser k-mesh than usual, and are corrected by the change that r²SCAN shows between the two."], "in_general": "The harmonic frequencies at the zone centre of the primitive cell are calculated in the ground state's own method and magnetic order, for a metal or an insulator. They leave out the longitudinal shift, anharmonicity and the rest of the zone, so they can't show that a crystal is stable. Against 15 or more crystals' measurements, r²SCAN's and HSE06's highest frequency was typically 2 or 3% off, more if soft. Our DFT code gives the force constants, or VASP the forces on displaced atoms, from which our own scripts take them. The scripts impose the crystal's symmetry and the acoustic sum rule, and find the modes."}, "notes": ["Our DFT code calculated the vibrations at Γ by perturbation theory in PBE0, for the relaxed crystal. The force constants come from a coarser k-mesh than usual, and are corrected by the change that r²SCAN shows between the two."], "caution": "Some of these results are doubtful; see the notes after them.", "structure": {"cell": {"a": 5.7, "b": 5.853, "c": 8.923}, "sites": [["Pd", "4a", 0, 0, 0], ["Se", "8c", 0.1098, 0.1181, 0.418]], "relaxed_in": "PBE0", "starting_structure": "a measured one from the Crystallography Open Database"}, "values": {"lowest_optical_vibration_at_Γ_in_cm⁻¹": 11, "highest_vibration_at_Γ_without_the_longitudinal_shift_in_cm⁻¹": 286}, "notes_on_the_results": {"notes": ["Optical vibrations at Γ in cm⁻¹, each with the element that has the largest share of its kinetic energy: 11 (59% Se), 15 (60% Se), 23 (54% Se), 91 (87% Pd), 92 (90% Pd), 102 (95% Se), 102 (97% Se), 124 (64% Se), 126 (62% Se), 138 (55% Pd), 138 (57% Se), 139 (57% Se), 140 (51% Pd), 148 (100% Se), 150 (100% Se), 152 (100% Se), 152 (100% Se), 217 (100% Se), 217 (100% Se), 220 (66% Pd), 220 (66% Pd), 230 (100% Se), 231 (100% Se), 233 (68% Pd), 234 (68% Pd), 263 (59% Pd), 264 (58% Pd), 267 (58% Pd), 267 (58% Pd), 276 (100% Se), 277 (100% Se), 286 (100% Se), 286 (100% Se). In a polar crystal these are the transverse frequencies.", "The lowest frequency is too near zero to tell whether the crystal would distort, since for such a vibration a real one under 20 cm⁻¹ can't be told from an imaginary one.", "Each element's frequency in cm⁻¹, if one of its atoms moved in every primitive cell, all in step, with the other atoms held, as a root mean square over sites and directions: Pd 175 and Se 191. The root mean square of all the frequencies at Γ, with the three acoustic ones as zero, is 186 cm⁻¹."], "on_the_method": {"caveats": ["The lowest frequency is too near zero to tell whether the crystal would distort, since for such a vibration a real one under 20 cm⁻¹ can't be told from an imaginary one."]}}, "run_times": {"this_calculation": ["Our DFT code, PBE0 DFPT Γ-point phonons with their ground state (12 atoms, 18 k-points): 13 min on 16 vCPUs (Intel Xeon).", "Our DFT code, r²SCAN DFPT Γ-point phonons with their ground state, 2 runs (12 atoms): 74 s (18 k-points) and 3.7 min (72 k-points) on 16 vCPUs (AMD EPYC).", "Together these used 4.6 vCPU-hours."]}}